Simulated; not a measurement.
{"formula": "HfS2", "space_group": "R-3m", "property": "point defect", "of": {"defect": "Gd on Hf's site"}, "method": {"name": "HSE06 supercell at one k-point, with the atoms held where r²SCAN+rVV10 left them after a search in PBEsol, and corrected for its size, with the 4f electrons of Gd held in the core, as many as Gd³⁺ has", "program": "VASP 6.6.1, with our DFT code for the band gap and the permittivities, and pydefect 0.10.1 for the correction", "known_error": "This sort of defect wasn't checked systematically, but donors' levels deeper than 0.1 eV were 0.3 eV from measured ones on average, and anion vacancies' 0.5 eV; any level at which the 4f shell of Gd gains or loses an electron is missing, and so is any charge that needs one."}, "notes": ["Charges from +3 to −1 were calculated, in a supercell of 48 atoms whose images lie 9.6 Å apart. There, at one mean-value k-point, away from Γ, VASP relaxed 16 defect structures with PBEsol, and then, with r²SCAN+rVV10, the best at each charge that the defect held. A relaxation stops, often at its first step in the second functional, once it is predicted to gain under 4 meV more in the first or 8 meV in the second, and that gain is counted. One that runs out of steps may have up to 50 meV left. The size correction (after Kumagai and Oba) uses a static permittivity of 5 to 36 by axis.", "The 4f electrons of Gd are held in the core, so any band edge, level or trapping that they would bring is left out.", "The remaining notes are on the crystal's structure and ground state.", "The gap in r²SCAN+rVV10 is typically 20 to 30% too narrow, by our tests."], "caution": "Some of these results are doubtful; see the notes after them.", "values": {"host_band_gap_eV": 1.82, "stable_charges": null, "transition_levels": [{"charges": "+2/-1", "above_valence_band_eV": null, "below_conduction_band_eV": null}]}, "structure": {"cell": {"a": 3.632, "c": 35.655}, "sites": [["Hf", "6c", 0, 0, 0.0824], ["S", "6c", 0, 0, 0.2106], ["S", "6c", 0, 0, 0.3755]], "relaxed_in": "r²SCAN+rVV10", "starting_structure": "a calculated one from the Alexandria database"}, "ground_state": {"method": "r²SCAN+rVV10", "program": "our DFT code", "energy_above_hull_meV_per_atom": 0, "magnetic_order": "none"}, "notes_on_the_results": {"notes": ["VASP then ran HSE06 on five of the defect's structures and on the perfect cell, with the atoms held. Those are the states that were stable in r²SCAN or might become so, and the hybrid hasn't tested any other charge. The valence-band top is the perfect cell's highest level, moved by r²SCAN's step from its k-point to the true top, and the gap of 1.8 eV is HSE06's by our DFT code. These values leave out spin–orbit coupling, which hardly changes the ground state's gap.", "The study in r²SCAN has these doubts. The closed shell at a charge of +1 came out unstable beside a stable open one, from whose structure it wasn't started. So a lower form or spin of it may have been missed, and its energy and levels aren't settled. The hybrid ran only on its structures, so a level beside a charge of +1 isn't settled here either.", "As the Fermi level rises through the gap, the defect's charge seems to go from +2 to −1. (+2/−1) isn't settled, and came out 0.36 eV above the valence-band top and 1.46 eV below the conduction-band bottom. It takes more than one electron at once (negative U), and there the charge +1 lies 0.61 eV higher and 0 lies 0.33 eV higher by a hydrogen-like estimate.", "Counting from the valence-band top, the study from r²SCAN+rVV10's energies, in the same gap, has (+3/+2) at 0.21 eV; (+2/−1) at 0.30 eV. Not all of that study's levels are settled.", "At a charge of −1, it has 6 S at 2.69 Å, where Hf had 6 S at 2.54 Å. At a charge of +2, with one unpaired electron and 59% of the atoms' spin on one S, it has 7 S at 2.62 to 2.86 Å, where Hf had 6 S at 2.54 Å (of which 2 S are now 4.42 to 4.79 Å away), and lies 2.5 Å off the site, and one S atom has moved 2.2 Å towards the defect's site.", "At a charge of +2 it has moved so far that it is really an interstitial beside a vacancy. Only the nearest neighbours are listed, so longer bonds may be left out."]}, "run_times": {"this_property": ["Our DFT code, r²SCAN single point, 2 runs (6 atoms): 6 s (100 k-points) and 9 s (338 k-points) on 4 vCPUs (AMD EPYC).", "Our DFT code, r²SCAN single point with band energies, 4 runs (6 atoms): from 6 s (100 k-points, bands at 39 k-points) to 9 s (100 k-points, bands at 61 k-points) on 4 vCPUs (AMD EPYC), summing to 29 s.", "Our DFT code, HSE06 single point with band energies, 2 runs (6 atoms, 128 k-points): 23 s (bands at 1 k-point) and 40 s (bands at 2 k-points) on 16 vCPUs (AMD EPYC).", "Our DFT code, r²SCAN DFPT Γ-point phonons, permittivity and Born charges with their ground state (6 atoms, 128 k-points, further k-points of its own for the field's response): 25 s on 16 vCPUs (AMD EPYC).", "pydefect, finite-size charge corrections, 25 runs: 2 to 4 s each on 4 vCPUs, summing to 76 s.", "Its runs, timed or not, include those on the perfect crystal, and the semilocal search for the defect's structures."]}}